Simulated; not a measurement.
{"formula": "TiMoCrMn", "space_group": "F-43m", "property": "plasma frequency and Fermi velocity", "method": {"name": "r²SCAN", "program": "The DFT code and BoltzTraP2 26.3.1", "known_error": "In our tests on 28 metals, its plasma frequencies missed the measured ones by 13% in the median and were mostly too high, most of all in the magnets Fe and FeSn, at 1.7 and 2.6 times the measured."}, "notes": ["BoltzTraP2 interpolated the bands from 145 irreducible k-points. The sums over the Fermi surface are at 300 K, without spin–orbit coupling. The plasma frequency is Drude's, unscreened. All electrons are taken to have one mean free path λ, which isn't calculated. Correlations that make electrons heavier are left out.", "These are the figures of the magnetic order that is given, and can change much with that order.", "The remaining notes are on the crystal's structure and ground state.", "r²SCAN puts the magnetic metals Cr, Fe and Co too low in energy beside many of their compounds, so one that has been made can seem unstable, most of all where that element is among its competing phases.", "r²SCAN can give a metal moments that are too large, or that the real one lacks, and can choose the wrong order."], "structure": {"cell": {"a": 5.981}, "sites": [["Ti", "4a", 0, 0, 0], ["Mo", "4b", 0.5, 0.5, 0.5], ["Cr", "4c", 0.25, 0.25, 0.25], ["Mn", "4d", 0.75, 0.75, 0.75]], "relaxed_in": "r²SCAN", "starting_structure": "a calculated one from the Alexandria database"}, "values": {"plasma_frequency_eV": 5.0, "rms_fermi_velocity_1e5_m_per_s": 4.72, "resistivity_times_mean_free_path_1e-16_ohm_m2": 10.5, "spin_polarisation_of_current_percent": -73}, "ground_state": {"method": "r²SCAN", "program": "dft", "energy_above_hull_meV_per_atom": 141, "magnetic_order": "ferromagnetic"}, "notes_on_the_results": {"notes": ["The mean plasma frequency is 1.85 eV for the majority spin and 4.65 eV for the minority spin, which add in squares. In these sums the two spins have 0.08 and 0.50 states per eV and atom, with root-mean-square velocities of 4.69 and 4.72 × 10⁵ m/s. With one relaxation time, the current's spin polarisation is 73%, in favour of the minority spin."]}, "run_times": {"this_property": ["r²SCAN single point with band energies, 3 runs (4 atoms, 16×16×16 k-mesh, spin-polarised): from 33 s (bands at 145 k-points) to 47 s (bands at 320 k-points) on 4 vCPUs (Intel Xeon), summing to 1.9 min.", "BoltzTraP2, band interpolation and Boltzmann transport, 2 runs (4 atoms, 9 bands): 14 s (56 irreducible k-points) and 15 s (145 irreducible k-points) on 4 vCPUs (AMD EPYC).", "Together these used 9.7 vCPU-minutes."]}}